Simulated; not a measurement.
{"formula": "CdAl4P4Se", "space_group": "R3m", "property": "Raman spectrum", "method": {"name": "harmonic modes at Γ, from force constants, Born charges and Raman tensors by perturbation theory in r²SCAN, with Placzek's formula for a powder's areas at 532 nm and 300 K, off resonance", "program": "The DFT code, with our own scripts for the modes, their symmetries and their areas", "known_error": "In our tests on 40 insulators, half of 110 measured Raman lines were met within 1.4%, and nine in ten within 7%; the line of largest area was the one that is measured strongest in 8 of 10 crystals (whose spectra we took from memory), and no efficiency was set against a measured one."}, "notes": ["Strongest means of largest area. Widths aren't calculated, and a narrow line may stand taller.", "Only a few kinds of bond are examined in naming a mode's motion, so it may also stretch others.", "Stability away from Γ wasn't calculated.", "The remaining notes are on the crystal's structure and ground state.", "The gap in r²SCAN is typically 20 to 30% too narrow, by our tests."], "caution": "Some of these results are doubtful; see the notes after them.", "structure": {"cell": {"a": 3.923, "c": 49.153}, "sites": [["Cd", "3a", 0, 0, 0], ["Al", "3a", 0, 0, 0.1938], ["Al", "3a", 0, 0, 0.3992], ["Al", "3a", 0, 0, 0.5909], ["Al", "3a", 0, 0, 0.7965], ["P", "3a", 0, 0, 0.0507], ["P", "3a", 0, 0, 0.2423], ["P", "3a", 0, 0, 0.4477], ["P", "3a", 0, 0, 0.845], ["Se", "3a", 0, 0, 0.6396]], "relaxed_in": "r²SCAN", "starting_structure": "a calculated one, made by putting other elements into a structure from the Materials Project or the Crystallography Open Database and relaxing it with the learned potential PET-OMat"}, "values": {"lines_allowed_by_symmetry": 18, "strongest_line_cm-1": 429, "strongest_line_percent_of_area": 24, "strongest_line_efficiency_1e-9_per_cm_per_sr": 110, "total_efficiency_1e-9_per_cm_per_sr": 460, "lines": [{"frequency_cm-1": 42, "symmetry": "E", "area_percent_of_strongest": null, "kinetic_energy_and_motion": "Cd 38%, P 24%, Al 21%"}, {"frequency_cm-1": 68, "symmetry": "E", "area_percent_of_strongest": 16, "kinetic_energy_and_motion": "P 53%, Al 47%"}, {"frequency_cm-1": 93, "symmetry": "E", "area_percent_of_strongest": 35, "kinetic_energy_and_motion": "P 52%, Al 47%"}, {"frequency_cm-1": 110, "symmetry": "E", "area_percent_of_strongest": 5, "kinetic_energy_and_motion": "P 52%, Al 48%"}, {"frequency_cm-1": 132, "symmetry": "A1", "area_percent_of_strongest": 3, "kinetic_energy_and_motion": "Cd 39%, P 32%, Al 24%"}, {"frequency_cm-1": 151, "symmetry": "A1", "area_percent_of_strongest": 68, "kinetic_energy_and_motion": "Se 32%, Al 31%, P 31%"}, {"frequency_cm-1": 164, "symmetry": "E", "area_percent_of_strongest": 29, "kinetic_energy_and_motion": "Se 65%, Cd 34%"}, {"frequency_cm-1": 226, "symmetry": "A1", "area_percent_of_strongest": "<1", "kinetic_energy_and_motion": "P 28%, Se 27%, Al 25%"}, {"frequency_cm-1": 282, "symmetry": "A1", "area_percent_of_strongest": 17, "kinetic_energy_and_motion": "P 55%, Al 35%"}, {"frequency_cm-1": 342, "symmetry": "A1", "area_percent_of_strongest": 62, "kinetic_energy_and_motion": "P 86%"}, {"frequency_cm-1": 392, "symmetry": "A1", "area_percent_of_strongest": "<1", "kinetic_energy_and_motion": "Al 83%; stretches Al–Se and Al–P"}, {"frequency_cm-1": 417, "symmetry": "E", "area_percent_of_strongest": 2, "kinetic_energy_and_motion": "Al 52%, P 48%; stretches Al–P"}, {"frequency_cm-1": 418, "symmetry": "A1", "area_percent_of_strongest": 48, "kinetic_energy_and_motion": "Al 58%, P 42%; stretches Al–P"}, {"frequency_cm-1": 420, "symmetry": "E", "area_percent_of_strongest": 4, "kinetic_energy_and_motion": "Al 52%, P 48%; stretches Al–P"}, {"frequency_cm-1": 424, "symmetry": "E", "area_percent_of_strongest": 3, "kinetic_energy_and_motion": "Al 53%, P 47%; stretches Al–P"}, {"frequency_cm-1": 429, "symmetry": "E", "area_percent_of_strongest": 100, "kinetic_energy_and_motion": "Al 53%, P 47%; stretches Al–P"}, {"frequency_cm-1": 450, "symmetry": "A1", "area_percent_of_strongest": 18, "kinetic_energy_and_motion": "Al 55%, P 44%; stretches Al–P"}, {"frequency_cm-1": 461, "symmetry": "A1", "area_percent_of_strongest": 10, "kinetic_energy_and_motion": "Al 56%, P 43%; stretches Al–P"}], "optical_modes_by_where_symmetry_allows_them": {"Raman and infrared": "9A1 + 9E"}, "mean_electronic_permittivity": 7.21}, "ground_state": {"method": "r²SCAN", "program": "dft", "energy_above_hull_meV_per_atom": 32, "magnetic_order": "none"}, "notes_on_the_results": {"notes": ["Its lines under 50 cm⁻¹ aren't counted among the strongest, in the shares or in the efficiencies. They lie close to the laser's own line, and their areas go nearly as the inverse square of an unsure frequency. As calculated, and in percent of the strongest line above 50 cm⁻¹, the area is 54 at 42 cm⁻¹.", "The line at 151 cm⁻¹ is 68% as strong as the strongest, so the calculation's error could make them change places.", "With a least direct gap of only 2.70 eV in r²SCAN, the Raman strengths are rough, and in our test a gap of 1.2 eV gave ZnO the wrong strongest line. They grow fast as a gap narrows, so any error in the gap shows in them, and a laser of 2.33 eV that is near the real gap, or above it, gives other strengths, by resonance.", "Polar modes are given at their transverse frequencies, with only the Raman area that is scattered within about 15 cm⁻¹ of those. Their longitudinal and oblique waves scatter at other frequencies, up to 480 cm⁻¹, and are left out of the lines, the total and the shares."]}, "run_times": {"this_property": ["r²SCAN DFPT Γ-point phonons, permittivity and Born charges with their ground state (10 atoms, 100 k-points, further k-points of its own for the field's response): 43 s on 16 vCPUs (AMD EPYC).", "r²SCAN DFPT Raman tensors and χ⁽²⁾ with their ground state (10 atoms, 49 k-points, 392-point k-mesh for the density and further k-points of its own for the field's response): 2.2 min on 16 vCPUs (AMD EPYC).", "Together these used 46 vCPU-minutes."]}}